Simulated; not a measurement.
{"formula": "NbN", "space_group": "Fm-3m", "property": "dilute substitutional solute", "of": {"solute": "Al"}, "method": {"name": "r²SCAN supercell, relaxed in a fixed cell and corrected for its strain", "program": "dft", "known_error": "In pure non-magnetic metals, plain r²SCAN missed 22 measured heats of solution by 0.13 eV on average and up to 0.5, 32 changes of volume by 0.6 Å³ and up to 3.8, with transition metals' the worst, and 18 bindings with a vacancy by 0.07 eV and up to 0.2, and all three heats at saturation were 0.3 to 0.7 eV too high; no compound was checked."}, "notes": ["One atom of Al took the place of one of Nb or N in a supercell of 54 atoms that repeats every 9.4 Å, and the atoms were relaxed in the fixed cell. Each of two unlike sites was calculated.", "No site between the atoms was calculated. Each relaxation kept its starting symmetry, so a lower form with less would have been missed. Zero-point motion and the entropy of vibrations are left out.", "The remaining notes are on the crystal's structure and ground state.", "A real form can lie above another if it is made at high pressure or temperature. DFT can also misrank two forms, as r²SCAN puts rutile above anatase, and hcp Co above bcc."], "caution": "Some of these results are doubtful; see the notes after them.", "structure": {"cell": {"a": 4.411}, "sites": [["Nb", "4a", 0, 0, 0], ["N", "4b", 0.5, 0.5, 0.5]], "relaxed_in": "r²SCAN", "starting_structure": "a measured one from the Crystallography Open Database"}, "values": {"replaces": "Nb", "heat_of_solution_from_its_element_eV": -1.18, "chemical_potential_of_the_replaced_atom_for_that_heat_from_its_element_eV": -0.69, "heat_of_solution_at_saturation_eV": 0.3, "change_of_volume_Å3_per_solute_atom": -4.3, "strongest_binding_with_a_neighbouring_vacancy_that_is_not_rare_at_that_chemical_potential_eV": null}, "ground_state": {"method": "r²SCAN", "program": "dft", "energy_above_hull_meV_per_atom": 231, "magnetic_order": "none"}, "notes_on_the_results": {"notes": ["With a vacancy of N at 2.21 Å, a check fails. The crystal itself has a lower form, into which the defect lets it relax. With the atom put back, the supercell of 54 atoms relaxes to 21 meV per atom under the crystal, or 1.16 eV in all. There N has moved furthest, by 0.24 Å, and to within 0.1 Å the space group is I4mm. So any figure below for the binding energy is only as calculated, and doesn't count as a value.", "Its heat of solution on Nb is −1.18 eV, counted from fcc Al (space group Fm-3m), so dissolving it gives off heat. That is for the growth of the host that favours the solute most, with a chemical potential, counted from the element at 0 K, of −0.69 eV for Nb, in equilibrium with solid Nb₅N₆ from the Materials Project. It would be 5.29 eV on N, in the growth that favours each. At saturation the heat on Nb is 0.30 eV, with chemical potentials, counted from the elements at 0 K, of −1.48 eV for Al and −0.69 eV for Nb, in equilibrium with solid AlN from the Materials Project. The higher that is, the less dissolves. The host lies 128 meV per atom above its competing phases, which set the chemical potentials. Its own atoms' are on average that much higher, and one element's may be several times that, which would shift the heats.", "Relaxing moves the nearest atoms: 6 N by 0.19 Å inwards on average. By the cell's stress and the host's bulk modulus, each atom of Al would shrink the crystal by 4.3 Å³, or 40% of a mean atom's volume. For the fixed cell's strain, 0.02 eV has been taken off its energy there. No moment was put on the solute.", "Its binding energy with a vacancy of N at 2.21 Å is −2.11 eV, so they repel. There the Al, which is on Nb, moves 0.25 Å towards the empty site. With other neighbours it is −0.98 eV for Nb at 3.12 Å. Each is counted from the solute and the vacancy in cells of their own, with every cell corrected for its strain. A lone vacancy takes −1.14 eV on N and −0.74 eV on Nb, in the growth for which the heat of solution is given. A kind that takes over 0.3 eV more than the cheapest is rare, and its binding doesn't count.", "With a vacancy of Nb at 3.12 Å, a check fails. The crystal itself has a lower form, into which the defect lets it relax. With the atom put back, the supercell of 54 atoms relaxes to 26 meV per atom under the crystal, or 1.39 eV in all. There Nb has moved furthest, by 0.23 Å, and to within 0.1 Å the space group is Imm2. The electrons or holes that it frees crowd the bands of so small a supercell, which can make its energy far too high. That bears on no value, but does on any figure above for that site or pair.", "The remaining notes are on the crystal's structure and ground state.", "The crystal lies 231 meV per atom above another structure of this formula, one built by analogy with a form of TaN, in space group P-62m.", "Another structure of this formula, one from the Materials Project in space group P-6m2, lies 225 meV per atom below the crystal."]}, "run_times": {"this_property": ["Choice of a supercell: 3 s on 16 vCPUs (AMD EPYC).", "r²SCAN single point, 5 runs: from 5 s (2 atoms, 18×18×18 k-mesh) to 57 s (53 atoms, 6×6×6 k-mesh) on 4 vCPUs, summing to 1.8 min.", "r²SCAN single point, 12 runs: from 14 s (54 atoms, 3×3×3 k-mesh, spin-polarised) to 80 s (53 atoms, 6×6×6 k-mesh) on 16 vCPUs (AMD EPYC), summing to 7.8 min.", "r²SCAN relaxation in a fixed cell, 10 runs (3×3×3 k-mesh): from 13 s (54 atoms, 5 steps) to 79 s (53 atoms, 22 steps) on 16 vCPUs, summing to 5.2 min.", "r²SCAN relaxation in a fixed cell (53 atoms, 3×3×3 k-mesh, 8 steps): 3 s on one H100 GPU.", "r²SCAN relaxation in a fixed cell (54 atoms, 3×3×3 k-mesh, 4 steps): 23 s on 4 vCPUs (AMD EPYC 9R45).", "Together these used 3.6 vCPU-hours and 3 s of an H100.", "Its runs, timed or not, include those on the perfect crystal, but not any shared ones behind its elements' energies and its competing phases."]}}